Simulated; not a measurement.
{"formula": "Na4WO2N2", "space_group": "P-1", "property": "effective masses", "method": {"name": "r²SCAN without spin–orbit coupling or phonons, as the bare bands' conductivity masses, averaged over each edge's carriers at 300 K", "program": "The DFT code and BoltzTraP2 26.3.1", "known_error": "We have no test on bands as narrow as its holes', whose masses depend strongly on the functional, and whose real carriers often hop as small polarons, while in our tests the electrons' masses of 12 semiconductors were 8% off HSE06's."}, "notes": ["A carrier's mass is the harmonic mean over directions.", "The distance to the next band is the least at one k-point, among the states within 0.1 eV of the edge.", "Coordinates of k are in the reciprocal axes of the conventional cell.", "The remaining notes are on the crystal's structure and ground state.", "The gap in r²SCAN is typically 20 to 30% too narrow, by our tests."], "values": {"electron_mass_mₑ": 0.69, "electron_masses_by_direction_mₑ": {"at 13° from [1−10]": 0.57, "at 12° from [110]": 0.63, "at 4° from the normal to the ab plane": 0.98}, "electron_density_of_states_mass_mₑ": 0.69, "effective_density_of_conduction_states_at_300_K_per_cm3": 1.5e+19, "conduction_bottom_at": "Γ", "distance_to_the_next_conduction_band_eV": 0.87, "hole_mass_mₑ": 6.4, "hole_masses_by_direction_mₑ": {"at 5° from [1−10]": 2.6, "at 17° from [110]": 17, "at 13° from c": 41}, "hole_density_of_states_mass_mₑ": 9.9, "effective_density_of_valence_states_at_300_K_per_cm3": 7.8e+20, "valence_top_at": "zone-boundary point k = (0.5, 0.5, 0.5)", "distance_to_the_next_valence_band_eV": 0.0}, "structure": {"cell": {"a": 5.842, "b": 5.866, "c": 8.855, "alpha": 83.34, "beta": 71.7, "gamma": 69.67}, "sites": [["Na", "2i", 0.02, 0.2581, 0.4476], ["Na", "2i", 0.1108, 0.7216, 0.1864], ["Na", "2i", 0.2582, 0.2365, 0.0181], ["Na", "2i", 0.446, 0.2412, 0.5957], ["W", "2i", 0.341, 0.7183, 0.7654], ["O", "2i", 0.1435, 0.5126, 0.8174], ["O", "2i", 0.3484, 0.8417, 0.9485], ["N", "2i", 0.2029, 0.9611, 0.6411], ["N", "2i", 0.3426, 0.4556, 0.3528]], "relaxed_in": "r²SCAN", "starting_structure": "a calculated one from the Alexandria database"}, "ground_state": {"method": "r²SCAN", "program": "dft", "energy_above_hull_meV_per_atom": 0, "magnetic_order": "none"}, "run_times": {"this_property": ["r²SCAN single point with band energies, 5 runs (18 atoms, 32 k-points): from 12 s (bands at 272 k-points) to 22 s (bands at 320 k-points) on 16 vCPUs, summing to 90 s.", "BoltzTraP2, band interpolation and Boltzmann transport (18 atoms, 3 bands, 635 irreducible k-points): 7 s on 4 vCPUs (AMD EPYC).", "Together these used 24 vCPU-minutes."]}}